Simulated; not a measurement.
{"formula": "Ba2SrBN3", "space_group": "P4/mmm", "property": "spin–orbit splittings at the band edges", "method": {"name": "r²SCAN with spin–orbit coupling", "program": "dft", "known_error": "In our tests on 11 semiconductors with no atom heavier than tellurium, r²SCAN's split-off energies were typically 5% under the measured ones (in Carrier and Wei, arXiv:cond-mat/0403409), while its gaps are usually too narrow, and its spin splittings have had only one test against measurement (Sakano et al., arXiv:1205.3005)."}, "notes": ["The bands, and so the gap, were made self-consistent with spin–orbit coupling, with no atom moved.", "The crystal has an inversion, which with time reversal keeps every level twofold, so no band's spins are split.", "The remaining notes are on the crystal's structure and ground state.", "The gap in r²SCAN is typically 20 to 30% too narrow, by our tests."], "values": {"r²SCAN_gap_without_the_coupling_eV": 1.13, "r²SCAN_gap_with_the_coupling_eV": 1.12, "valence_top_at": "M", "conduction_bottom_at": "Γ", "valence_spin_splitting_meV": 0, "valence_spin_splitting_coefficient_α_eV_Å": 0, "conduction_spin_splitting_meV": 0, "conduction_spin_splitting_coefficient_α_eV_Å": 0}, "structure": {"cell": {"a": 4.027, "c": 8.561}, "sites": [["Ba", "2g", 0, 0, 0.2906], ["Sr", "1c", 0.5, 0.5, 0], ["B", "1d", 0.5, 0.5, 0.5], ["N", "1a", 0, 0, 0], ["N", "2h", 0.5, 0.5, 0.342]], "relaxed_in": "r²SCAN", "starting_structure": "a calculated one, made by putting other elements into a structure from the Materials Project or the Crystallography Open Database and relaxing it with the learned potential PET-OMat"}, "ground_state": {"method": "r²SCAN", "program": "dft", "energy_above_hull_meV_per_atom": 11, "magnetic_order": "none"}, "notes_on_the_results": {"notes": ["Without the coupling, neither edge is a threefold level that lies clear of the other bands, so no split-off energy is given."]}, "run_times": {"this_property": ["r²SCAN+SOC single point with band energies (7 atoms, 64 k-points, with a search for the band edges over many further k-points): 8 s on 16 vCPUs (AMD EPYC)."]}}